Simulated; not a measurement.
{"formula": "PmCl2F", "space_group": "R3m", "property": "relaxed structure and formation energy", "method": {"name": "r²SCAN+rVV10", "program": "our DFT code", "known_error": "On layered crystals in our tests, it missed measured formation enthalpies by 0.08 eV per atom and volumes by 1.9% on average. Its competing phases and elements may have used any of our builds. Put on one zero, their energies agreed within 0.13 meV per atom in nine of ten, but about one magnetic run in fifty ended in another state."}, "notes": ["A learned potential took the relaxation's first steps, and DFT finished it. No distortion of lower symmetry was looked for, except any that an order of spins or orbitals brings, so the crystal may be unstable against one.", "The hull is built from a list of measured and predicted phases of these elements, in the same method. Most of those were relaxed by a learned potential and then loosely by DFT, which in a few left the potential's cell as it was.", "The density takes Pm's mass number as 145.", "A label such as Cl1 counts that element's sites, in the structure's order.", "The formation energy is relative to double hcp Pm, Cl₂ molecules and F₂ molecules.", "Pm is calculated as trivalent, with its 4f electrons held in the core, so their moment and levels are left out. Its PAW file is pslibrary's, regenerated with an added f projector that was set by agreement with VASP.", "Holding 4f in the core leaves false steps in formation energy from one lanthanide to the next. The energy above the hull mostly cancels these steps. A frozen 4f shell overstates the lanthanides' contraction. In our r²SCAN tests against measured cells, insulators' volumes were typically 2% too large with Pr or Nd and 1 to 2% too small with Dy to Tm, against 0.5% too large with Y, La or Lu.", "Promethium has no stable isotope, so this crystal is radioactive.", "The gap in r²SCAN+rVV10 is usually too narrow, but the 4f levels that are left out, above all Pr's and Tb's, can really lie inside a wide gap, and make the real one narrower still."], "values": {"formation_energy_eV_per_atom": -3.32, "energy_above_hull_meV_per_atom": 28, "band_gap_eV": 4.77, "gap_is_direct": false, "least_direct_gap_eV": 4.99, "density_g_per_cm3": 4.34, "volume_Å3_per_atom": 22.47, "magnetic_order_without_4f_moments": "none", "dimensions_of_bonding": 2, "is_polar": true, "nearest_neighbours_Å": {"Pm–F": 2.32, "Pm–Cl": 2.92}, "neighbours": {"Pm": "3 F at 2.32 Å and 6 Cl at 2.92 Å", "Cl1": "3 Pm at 2.92 Å", "Cl2": "3 Pm at 2.92 Å", "F": "3 Pm at 2.32 Å"}, "lowest_mixture_of_other_formulas": [{"formula": "PmCl3", "space_group": "P6_3/m", "share_of_atoms": 0.667, "formation_energy_eV_per_atom": -2.756, "structure_is_by_analogy": true}, {"formula": "PmF3", "space_group": "P-3c1", "share_of_atoms": 0.333, "formation_energy_eV_per_atom": -4.53, "structure_is_by_analogy": true}], "energy_above_that_mixture_meV_per_atom": 28}, "structure": {"cell": {"a": 4.026, "c": 19.207}, "sites": [["Pm", "3a", 0, 0, 0], ["Cl", "3a", 0, 0, 0.2413], ["Cl", "3a", 0, 0, 0.4252], ["F", "3a", 0, 0, 0.6665]], "relaxed_in": "r²SCAN+rVV10", "before_relaxation": {"source": "a calculated one from the Alexandria database", "space_group": "R3m", "cell": {"a": 4.064, "c": 21.003}, "sites": [["Pm", "3a", 0, 0, 0], ["Cl", "3a", 0, 0, 0.2489], ["Cl", "3a", 0, 0, 0.4177], ["F", "3a", 0, 0, 0.6666]]}}, "notes_on_the_results": {"notes": ["Through its 6 Cl and 3 F, Pm shares faces with 6 Pm.", "The strongest bonds, judged by their lengths, form layers, and the shortest contact between those is Cl–Cl at 3.69 Å.", "Another structure of this formula, one built by analogy with a form of TbCl₂F, in space group C2/c, lies 1 meV per atom above the crystal, which counts as a tie, and its volume is about 2% smaller.", "No moments survive from a start with parallel spins.", "The band gap is indirect, from Γ to the zone-boundary point k = (0, 0, 1.5). The least direct gap lies at Γ. Here k is in the reciprocal axes of the conventional cell."]}, "run_times": {"relaxation_and_ground_state": ["The learned potential PET-OMat, first guess at the structure, which DFT may not use (4 atoms): 9 s on 4 vCPUs (Intel Xeon).", "Our DFT code, r²SCAN+rVV10 single point (4 atoms, 108 k-points, spin-polarised): 9 s on 4 vCPUs (Intel Xeon).", "Our DFT code, r²SCAN+rVV10 relaxation, 3 runs (4 atoms): from 10 s (108 k-points, 2 steps) to 14 s (108 k-points, 7 steps) on 4 vCPUs (Intel Xeon), summing to 35 s.", "Our DFT code, r²SCAN+rVV10 single point with band energies, 3 runs (4 atoms, 108 k-points): from 6 s (bands at 7 k-points) to 10 s (bands at 91 k-points) on 4 vCPUs (Intel Xeon), summing to 23 s.", "Together these used 5.1 vCPU-minutes."]}}